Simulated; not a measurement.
{"series": "surface segregation, as the face changes (dopant: Al; its sublattice: cation sites; crystal: GaN; cover: none; strain: strained by −3.0% in its plane)", "what_changes": "the face", "about": "These values are gathered from the members' own records, and the series may have further members that aren't given here. A pair of members is compared in the methods that have both. The methods disagree on it if two put it in opposite orders, each by more than any stated margin, and it's otherwise too close to tell if one is within that margin. Signs are counted likewise. A percentage is null where the mean size is within the margin. Agreement between methods doesn't show that they're right.", "quantities": [{"quantity": "the segregation energy from a deep layer to the lowest site in the outermost layer of the atoms that it replaces, with any cover left in place, in eV", "methods_and_checks": ["Plane-wave PAW DFT on slabs in the DFT code, with no zero-point terms. The structures were relaxed with r²SCAN+rVV10, and any other method is a single point on those. This sort of step missed our check against measurements. Against 6 measured segregation enthalpies on Si(001) and Ge(001), r²SCAN+rVV10 was off by 0.29 eV on average (53% of their mean size), and too low in 4. On the same structures the error was 0.30 eV (53%) in HSE06-D3(BJ), 0.26 eV (47%) in rev-vdW-DF2, 0.28 eV (51%) in RPBE. Of 9 differences over 0.3 eV between those cases, r²SCAN+rVV10 had the right sign in 8, and was off by 0.39 eV (72%) on average. The references are all one laboratory's, from growth that may not have reached equilibrium, and no compound was checked. RPBE has no dispersion term, so can put a state that dispersion binds, as it does a large adsorbed molecule, far too high. The methods' agreement is therefore also counted without it. "], "members": [{"member": "(0001)-2×2 with metal adatoms", "r²SCAN+rVV10": 2.34, "HSE06-D3(BJ)": 2.35, "rev-vdW-DF2": 2.38, "RPBE": 2.4, "ωB97M-V": 2.41}, {"member": "(10-10)", "r²SCAN+rVV10": 0.36, "HSE06-D3(BJ)": 0.39, "rev-vdW-DF2": 0.4, "RPBE": 0.44, "ωB97M-V": 0.33}], "agreement": {"margin": 0.03, "all methods but RPBE": {"on_each_member's_sign": {"agree": 2, "disagree": 0}, "on_each_pair's_order": {"agree": 1, "disagree": 0}}, "all methods": {"on_each_member's_sign": {"agree": 2, "disagree": 0}, "on_each_pair's_order": {"agree": 1, "disagree": 0}}, "HSE06-D3(BJ) against r²SCAN+rVV10": {"on_each_member's_sign": {"agree": 2, "disagree": 0}, "on_each_pair's_order": {"agree": 1, "disagree": 0}, "mean_difference": 0.02, "mean_absolute_difference_as_percent_of_the_mean_size": 1.5, "mean_absolute_difference_in_changes_between_members_as_percent_of_their_mean_size": 1.0}, "rev-vdW-DF2 against r²SCAN+rVV10": {"on_each_member's_sign": {"agree": 2, "disagree": 0}, "on_each_pair's_order": {"agree": 1, "disagree": 0}, "mean_difference": 0.04, "mean_absolute_difference_as_percent_of_the_mean_size": 3.0, "mean_absolute_difference_in_changes_between_members_as_percent_of_their_mean_size": 0.0}, "ωB97M-V against r²SCAN+rVV10": {"on_each_member's_sign": {"agree": 2, "disagree": 0}, "on_each_pair's_order": {"agree": 1, "disagree": 0}, "mean_difference": 0.02, "mean_absolute_difference_as_percent_of_the_mean_size": 3.7, "mean_absolute_difference_in_changes_between_members_as_percent_of_their_mean_size": 5.1}, "RPBE against r²SCAN+rVV10": {"on_each_member's_sign": {"agree": 2, "disagree": 0}, "on_each_pair's_order": {"agree": 1, "disagree": 0}, "mean_difference": 0.07, "mean_absolute_difference_as_percent_of_the_mean_size": 5.2, "mean_absolute_difference_in_changes_between_members_as_percent_of_their_mean_size": 1.0}}}, {"quantity": "the segregation energy from a deep layer to the lowest site in the second outermost layer of the atoms that it replaces, with any cover left in place, in eV", "methods_and_checks": ["Plane-wave PAW DFT on slabs in the DFT code, with no zero-point terms. The structures were relaxed with r²SCAN+rVV10, and any other method is a single point on those. This sort of step missed our check against measurements. Against 6 measured segregation enthalpies on Si(001) and Ge(001), r²SCAN+rVV10 was off by 0.29 eV on average (53% of their mean size), and too low in 4. On the same structures the error was 0.30 eV (53%) in HSE06-D3(BJ), 0.26 eV (47%) in rev-vdW-DF2, 0.28 eV (51%) in RPBE. Of 9 differences over 0.3 eV between those cases, r²SCAN+rVV10 had the right sign in 8, and was off by 0.39 eV (72%) on average. The references are all one laboratory's, from growth that may not have reached equilibrium, and no compound was checked. RPBE has no dispersion term, so can put a state that dispersion binds, as it does a large adsorbed molecule, far too high. The methods' agreement is therefore also counted without it. "], "members": [{"member": "(0001)-2×2 with metal adatoms", "r²SCAN+rVV10": 0.35, "HSE06-D3(BJ)": 0.37, "rev-vdW-DF2": 0.38, "RPBE": 0.4, "ωB97M-V": 0.35}, {"member": "(10-10)", "r²SCAN+rVV10": -0.07, "HSE06-D3(BJ)": -0.07, "rev-vdW-DF2": -0.05, "RPBE": -0.02, "ωB97M-V": -0.09}], "agreement": {"margin": 0.03, "all methods but RPBE": {"on_each_member's_sign": {"agree": 2, "disagree": 0}, "on_each_pair's_order": {"agree": 1, "disagree": 0}}, "all methods": {"on_each_member's_sign": {"agree": 1, "disagree": 0, "too_close_to_tell": 1}, "on_each_pair's_order": {"agree": 1, "disagree": 0}}, "HSE06-D3(BJ) against r²SCAN+rVV10": {"on_each_member's_sign": {"agree": 2, "disagree": 0}, "on_each_pair's_order": {"agree": 1, "disagree": 0}, "mean_difference": 0.01, "mean_absolute_difference_as_percent_of_the_mean_size": 4.8, "mean_absolute_difference_in_changes_between_members_as_percent_of_their_mean_size": 4.8}, "rev-vdW-DF2 against r²SCAN+rVV10": {"on_each_member's_sign": {"agree": 2, "disagree": 0}, "on_each_pair's_order": {"agree": 1, "disagree": 0}, "mean_difference": 0.025, "mean_absolute_difference_as_percent_of_the_mean_size": 11.9, "mean_absolute_difference_in_changes_between_members_as_percent_of_their_mean_size": 2.4}, "ωB97M-V against r²SCAN+rVV10": {"on_each_member's_sign": {"agree": 2, "disagree": 0}, "on_each_pair's_order": {"agree": 1, "disagree": 0}, "mean_difference": -0.01, "mean_absolute_difference_as_percent_of_the_mean_size": 4.8, "mean_absolute_difference_in_changes_between_members_as_percent_of_their_mean_size": 4.8}, "RPBE against r²SCAN+rVV10": {"on_each_member's_sign": {"agree": 1, "disagree": 0, "too_close_to_tell": 1}, "on_each_pair's_order": {"agree": 1, "disagree": 0}, "mean_difference": 0.05, "mean_absolute_difference_as_percent_of_the_mean_size": 23.8, "mean_absolute_difference_in_changes_between_members_as_percent_of_their_mean_size": 0.0}}}]}